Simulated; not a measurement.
{"formula": "AmSb", "space_group": "Fm-3m", "property": "Mössbauer parameters", "of": {"nucleus": "121Sb"}, "method": {"name": "r²SCAN+rVV10", "program": "dft", "known_error": "In our tests its isomer shifts missed 16 measured ones by 0.5 mm/s on average, and its quadrupole couplings missed 83 measured ones of various elements, three of them Sb's, by 10% in the median."}, "notes": ["The parameters are for atoms at rest. Velocities are for the γ ray of 37.13 keV. The coupling is eQVzz, for the ground level's tabulated quadrupole moment Q of −543 mb (Stone, IAEA, INDC(NDS)-0833, 2021).", "The hyperfine field rests on the calculated magnetic order, leaves out its orbital and dipolar parts, and isn't given as a value. At Sb in Pd₂MnSb it was 15% too large (Phys. Rev. C 13, OSTI 7362589).", "The isomer shift is against InSb, from the density at the nucleus by a straight line that is fitted to the measured shifts of 16 sites. In our tests that line put InSb itself at +0.47 mm/s, and not at zero. How well it ranks similar crystals hasn't been tested.", "Spin–orbit coupling is left out, which can move the gradients at and beside Am and Sb. In our tests it moved some heavy elements' by next to nothing, and Bi's in Bi₂Se₃ by over half.", "The gradients are those of the magnetic state, whose order, uneven filling of the orbitals or slight distortion can give a site a gradient or an asymmetry that the structure's symmetry forbids.", "The remaining notes are on the crystal's structure and ground state.", "Nearly all the compounds of Am from which the hull is built are copies of like elements' compounds, so a missing competing phase is likelier than usual.", "A partly filled 5f shell has several states in r²SCAN, and a calculation can end in one that is up to 0.1 eV per atom above the lowest, with another gap and another ranking of the magnetic orders. In our tests, r²SCAN's volumes for metals with moments on americium ran from 4 to 15% too large. In our tests against measurement, r²SCAN bound trivalent americium too weakly, by about 0.8 eV for each Am atom, and tetravalent by 0.4. So it can make americium divalent where it really isn't.", "The ground state's moments on americium are the spins alone, without the orbital moments that spin–orbit coupling brings. In trivalent americium, the usual kind, the orbital moment cancels the spin, so americium may really have no moment.", "DFT can miss strong correlation in the 5f bands of americium, so the real states at the Fermi level may be quite different.", "r²SCAN+rVV10 can give a metal moments that are too large, or that the real one lacks, and can choose the wrong order."], "caution": "The crystal's structure or ground state is in some doubt; see the notes after the results.", "values": {"sites": {"Sb": {"isomer_shift_mm_per_s": 0.65, "quadrupole_coupling_mm_per_s": 1.37, "Vzz_1e21_V_per_m2": -3.12, "asymmetry": 0, "Vzz_axis": "along ⟨111⟩", "contact_hyperfine_field_T": null}}}, "structure": {"cell": {"a": 6.341}, "sites": [["Am", "4a", 0, 0, 0], ["Sb", "4b", 0.5, 0.5, 0.5]], "relaxed_in": "r²SCAN+rVV10", "starting_structure": "a measured one from the Crystallography Open Database"}, "ground_state": {"method": "r²SCAN+rVV10", "program": "dft", "energy_above_hull_meV_per_atom": 42, "magnetic_order": "antiferromagnetic"}, "notes_on_the_results": {"notes": ["At Sb the calculation gives a contact hyperfine field of zero.", "By Löwdin's projections, Sb's valence shell holds 1.42 s and 3.54 p electrons, of which the p orbital along the axis of Vzz holds 1.20 electrons, and the two across it 1.17 each on average. These counts move charge from anions to cations, so they compare only between sites with like neighbours, and to about 0.03 electron. In our tests an imbalance of under 0.2 electron followed the gradient poorly. In a few test crystals an s electron was worth about −19 mm/s of shift, and a p electron +1.", "The structure's symmetry would allow no gradient at Sb, but the magnetic order, or a distortion too slight to be shown, breaks that symmetry.", "The remaining notes are on the crystal's structure and ground state.", "In its magnetic order, a distortion strains the crystal by up to 1.1%, which is averaged out in the structure that is given.", "Spin–orbit coupling takes the ground state's density of states at the Fermi level from 1.18 to 1.74 per eV per atom. So large a change may come from a sharp peak, and is then unreliable."]}, "run_times": {"this_property": ["r²SCAN+rVV10 single point with electric field gradients, 2 runs (4 atoms, spin-polarised): 36 s (2,916 k-points) and 1.8 min (8,788 k-points) on 16 vCPUs.", "r²SCAN+rVV10 single point (4 atoms, 1,728 k-points, spin-polarised): 18 s on 16 vCPUs (AMD EPYC).", "Together these used 43 vCPU-minutes."]}}